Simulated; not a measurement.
{"formula": "C8H10BaN4O8", "space_group": "P-1", "property": "effective masses", "method": {"name": "r²SCAN+rVV10 without spin–orbit coupling or phonons, as the bare bands' conductivity masses, averaged over each edge's carriers at 300 K", "program": "The DFT code and BoltzTraP2 26.3.1", "known_error": "We have no test on bands as narrow as its holes', whose masses depend strongly on the functional, and whose real carriers often hop as small polarons, while in our tests the electrons' masses of 12 semiconductors were 8% off HSE06's."}, "notes": ["A carrier's mass is the harmonic mean over directions.", "The distance to the next band is the least at one k-point, among the states within 0.1 eV of the edge.", "A density-of-states mass gives the effective density of states at 300 K, and can lie under the conductivity mass where a band isn't parabolic.", "Values are capped at 50 mₑ. A heavier mass is only rough, and the interpolation's noise can make it far too light.", "Coordinates of k are in the reciprocal axes of the conventional cell.", "The remaining notes are on the crystal's structure and ground state.", "The gap in r²SCAN+rVV10 is typically 20 to 30% too narrow, by our tests."], "structure": {"cell": {"a": 7.329, "b": 9.653, "c": 9.749, "alpha": 64.34, "beta": 71.92, "gamma": 81.04}, "sites": [["Ba", "2i", 0.2135, 0.385, 0.1118], ["C", "2i", 0.1069, 0.3017, 0.7932], ["C", "2i", 0.0971, 0.2745, 0.559], ["C", "2i", 0.149, 0.1189, 0.628], ["C", "2i", 0.187, 0.0568, 0.7746], ["C", "2i", 0.3056, 0.9397, 0.2011], ["C", "2i", 0.3398, 0.8783, 0.35], ["C", "2i", 0.3952, 0.7248, 0.4195], ["C", "2i", 0.3923, 0.6902, 0.1883], ["O", "2i", 0.0828, 0.3822, 0.8687], ["O", "2i", 0.0649, 0.3451, 0.4252], ["O", "2i", 0.1648, 0.663, 0.8315], ["O", "2i", 0.2417, 0.9191, 0.8466], ["O", "2i", 0.2546, 0.0765, 0.1273], ["O", "2i", 0.4273, 0.6577, 0.5547], ["O", "2i", 0.4356, 0.2052, 0.2996], ["O", "2i", 0.4221, 0.6077, 0.1132], ["N", "2i", 0.0784, 0.3595, 0.6475], ["N", "2i", 0.1638, 0.1523, 0.8519], ["N", "2i", 0.3309, 0.8386, 0.1279], ["N", "2i", 0.4201, 0.636, 0.334], ["H", "2i", 0.0327, 0.4741, 0.6066], ["H", "2i", 0.1933, 0.1116, 0.9608], ["H", "2i", 0.1876, 0.7601, 0.8328], ["H", "2i", 0.1615, 0.0476, 0.5656], ["H", "2i", 0.2475, 0.6612, 0.732], ["H", "2i", 0.3255, 0.9522, 0.4099], ["H", "2i", 0.3039, 0.8765, 0.0188], ["H", "2i", 0.4535, 0.8483, 0.7439], ["H", "2i", 0.4722, 0.5236, 0.38], ["H", "2i", 0.477, 0.2419, 0.3639]], "relaxed_in": "r²SCAN+rVV10", "starting_structure": "a measured one from the Crystallography Open Database"}, "values": {"electron_mass_mₑ": 2.4, "electron_masses_by_direction_mₑ": {"at 12° from [1−11]": 1.2, "at 11° from [11−1]": 3.6, "at 14° from [1−1−1]": 5.8}, "electron_density_of_states_mass_mₑ": 2.5, "effective_density_of_conduction_states_at_300_K_per_cm3": 9.8e+19, "conduction_bottom_at": "zone-boundary point k = (0, 0.5, 0.5)", "distance_to_the_next_conduction_band_eV": 0.18, "hole_mass_mₑ": 22, "hole_masses_by_direction_mₑ": {"at 7° from [1−11]": 9.3, "at 10° from [10−1]": "over 50", "at 13° from [110]": "over 50"}, "hole_density_of_states_mass_mₑ": 17, "effective_density_of_valence_states_at_300_K_per_cm3": 1.7e+21, "valence_top_at": "Γ", "distance_to_the_next_valence_band_eV": 0.0}, "ground_state": {"method": "r²SCAN+rVV10", "program": "dft", "energy_above_hull_meV_per_atom": 69, "magnetic_order": "none"}, "notes_on_the_results": {"notes": ["Holes, whose edge lies at Γ: 9.30 mₑ at 7° from [1−11], 50.0 at 10° from [10−1] and 110 at 13° from [110], with a harmonic mean of 22.0. Their density-of-states mass, with all bands and valleys, is 16.7 mₑ. At the edge's own wavevector, the next band lies 0.12 eV lower. Among the states within 0.1 eV of the edge, that vertical distance falls to zero."]}, "run_times": {"this_property": ["r²SCAN+rVV10 single point with band energies, 6 runs (62 atoms, 24 k-points): from 11 s (bands at 1 k-point) to 87 s (bands at 320 k-points) on 16 vCPUs (AMD EPYC), summing to 4.7 min.", "BoltzTraP2, band interpolation and Boltzmann transport (62 atoms, 7 bands, 482 irreducible k-points): 6 s on 4 vCPUs (Intel Xeon).", "Together these used 75 vCPU-minutes."]}}